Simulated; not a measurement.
{"formula": "KTm2Cu3Se5", "space_group": "Cmcm", "property": "relaxed structure and formation energy", "method": {"name": "r²SCAN", "program": "our DFT code", "known_error": "On compounds of trivalent lanthanides with 4f in the core in our tests, it missed measured volumes by 1.5% and five formation enthalpies by 0.1 eV per atom on average. Its competing phases and elements may have used any of our builds. Put on one zero, their energies agreed within 0.13 meV per atom in nine of ten, but about one magnetic run in fifty ended in another state."}, "notes": ["A learned potential took the relaxation's first steps, and DFT finished it. No distortion of lower symmetry was looked for, except any that an order of spins or orbitals brings, so the crystal may be unstable against one.", "The hull is built from a list of measured and predicted phases of these elements, in the same method. Most of those were relaxed by a learned potential and then loosely by DFT, which in a few left the potential's cell as it was.", "A label such as Cu1 counts that element's sites, in the structure's order.", "The formation energy is relative to bcc K, hcp Tm (taken without spin, though weak 5d moments would lower that metal by about 25 meV per atom in r²SCAN with 4f frozen), fcc Cu and trigonal Se.", "Our list of phases has no other structure of this formula, so none was compared.", "Tm is calculated as trivalent, with its 4f electrons held in the core, so their moment and levels are left out. Its PAW file is pslibrary's, regenerated with an added f projector that was set by agreement with VASP.", "Holding 4f in the core leaves false steps in formation energy from one lanthanide to the next. The energy above the hull mostly cancels these steps. A frozen 4f shell overstates the lanthanides' contraction. In our r²SCAN tests against measured cells, insulators' volumes were typically 2% too large with Pr or Nd and 1 to 2% too small with Dy to Tm, against 0.5% too large with Y, La or Lu. Tm's empty 4f level may really lie below the conduction band, and narrow the gap.", "r²SCAN puts Cu's and Ag's filled d levels too high, so such a compound's gap is typically 0.6 to 1.1 eV too narrow, and can close."], "values": {"formation_energy_eV_per_atom": -1.308, "energy_above_hull_meV_per_atom": 6, "band_gap_eV": 1.38, "gap_is_direct": false, "least_direct_gap_eV": 1.51, "density_g_per_cm3": 6.57, "volume_Å3_per_atom": 22.1, "magnetic_order_without_4f_moments": "none", "dimensions_of_bonding": 3, "is_polar": false, "nearest_neighbours_Å": {"Cu–Se": 2.41, "Tm–Se": 2.75, "K–Se": 3.35}, "neighbours": {"K": "8 Se (2 at 3.35, 2 at 3.36 and 4 at 3.46 Å)", "Tm": "6 Se at 2.75 to 2.89 Å and 5 Cu (2 at 3.28, 2 at 3.35 and 1 at 3.38 Å) [TmSe₆ octahedron, angles 85 to 93°]", "Cu1": "4 Se (2 at 2.41 and 2 at 2.61 Å) [CuSe₄ tetrahedron, angles 107 to 115°]", "Cu2": "4 Se (2 at 2.45, 1 at 2.50 and 1 at 2.55 Å), 1 Cu at 2.57 Å and 3 Tm (2 at 3.28 and 1 at 3.38 Å) [CuSe₄ tetrahedron, angles 102 to 119°]", "Se1": "2 Cu at 2.41 Å (115° apart), 2 Tm at 2.75 Å and 2 K at 3.36 Å", "Se2": "2 Cu at 2.45 Å (112° apart), 3 Tm (1 at 2.78 and 2 at 2.89 Å) and 1 K at 3.35 Å", "Se3": "3 Cu (1 at 2.50, 1 at 2.55 and 1 at 2.61 Å), 2 Tm at 2.81 Å and 2 K at 3.46 Å"}, "shortest_distances_of_other_pairs_Å": {"K–Cu": 3.75}, "lowest_mixture_of_other_formulas": [{"formula": "KTm2CuSe4", "space_group": "Cmcm", "share_of_atoms": 0.727, "formation_energy_eV_per_atom": -1.748, "structure_is_by_analogy": true}, {"formula": "Cu3Se2", "space_group": "P-42_1m", "share_of_atoms": 0.227, "formation_energy_eV_per_atom": -0.191, "structure_is_from": "the Materials Project"}, {"formula": "Cu", "share_of_atoms": 0.045}], "energy_above_that_mixture_meV_per_atom": 6}, "structure": {"cell": {"a": 4.061, "b": 14.281, "c": 16.764}, "sites": [["K", "4c", 0, 0.0619, 0.25], ["Tm", "8f", 0, 0.1926, 0.5935], ["Cu", "4c", 0, 0.3408, 0.25], ["Cu", "8f", 0, 0.4168, 0.5288], ["Se", "4c", 0, 0.7497, 0.25], ["Se", "8f", 0, 0.166, 0.0711], ["Se", "8f", 0, 0.4397, 0.1193]], "relaxed_in": "r²SCAN", "before_relaxation": {"source": "a calculated one from the Materials Project", "space_group": "Cmcm", "cell": {"a": 4.062, "b": 14.286, "c": 16.754}, "sites": [["K", "4c", 0, 0.0613, 0.25], ["Tm", "8f", 0, 0.193, 0.5936], ["Cu", "4c", 0, 0.3404, 0.25], ["Cu", "8f", 0, 0.4175, 0.5294], ["Se", "4c", 0, 0.7491, 0.25], ["Se", "8f", 0, 0.1654, 0.071], ["Se", "8f", 0, 0.4393, 0.1194]]}}, "notes_on_the_results": {"notes": ["Through its 6 Se, Tm shares edges with 4 Tm and 5 Cu, and corners with 1 Tm (Tm–Se–Tm 145°) and 4 Cu. Through its 4 Se, Cu1 shares edges with 4 Tm, and corners with 6 Cu (Cu–Se–Cu 115 to 159°). Through its 4 Se, Cu2 shares edges with 3 Tm and 1 Cu, and corners with 4 Tm and 4 Cu (Cu–Se–Cu 112 to 159°). That count leaves out K.", "The relaxed crystal is itself among the listed phases, one from the Materials Project, and the Materials Project or the COD lists a sample in its space group.", "No moments survive from a start with parallel spins.", "The band gap is indirect, from Γ to the zone-boundary point k = (0, 1, 0). The least direct gap lies at the zone-boundary point k = (0, 1, 0). Here k is in the reciprocal axes of the conventional cell."]}, "run_times": {"relaxation_and_ground_state": ["The learned potential PET-OMat, first guess at the structure, which DFT may not use (22 atoms): 9 s on 4 vCPUs (Intel Xeon).", "Our DFT code, r²SCAN single point (22 atoms, 24 k-points, spin-polarised): 47 s on 4 vCPUs (AMD EPYC).", "Our DFT code, r²SCAN single point (22 atoms, 96 k-points): 22 s on 16 vCPUs (AMD EPYC).", "Our DFT code, r²SCAN relaxation (22 atoms, 24 k-points, 5 steps): 18 s on 16 vCPUs (AMD EPYC).", "Our DFT code, r²SCAN single point with band energies (22 atoms, 20 k-points, bands at 60 k-points): 21 s on 16 vCPUs (AMD EPYC).", "Our DFT code, r²SCAN single point with band energies (22 atoms, 20 k-points, bands at 10 k-points): 29 s on 4 vCPUs (AMD EPYC).", "Together these used 22 vCPU-minutes."]}}